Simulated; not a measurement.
{"formula": "AgNiPtO4", "space_group": "Imma", "property": "magnetocrystalline anisotropy and orbital moments", "method": {"name": "r²SCAN with spin–orbit coupling, by second variation with a local stand-in for r²SCAN's exchange–correlation kernel in the spins' response", "program": "dft", "known_error": "On 20 ferromagnetic metals in our tests, given their measured structures and orders, it had the measured easy direction for 15 and the anisotropy constant within a factor of two for 10, but another order can reverse its sign."}, "notes": ["The finest k-mesh has 2,744 points, with 99 empty bands and a smearing of 0.1 eV.", "An element's sites are numbered as they come in the structure.", "The remaining notes are on the crystal's structure and ground state.", "r²SCAN+U can choose the wrong magnetic order, or give one to a crystal that really has none."], "caution": "The crystal's structure or ground state is in some doubt; see the notes after the results.", "structure": {"cell": {"a": 5.911, "b": 6.299, "c": 8.957}, "sites": [["Ag", "4e", 0, 0.25, 0.6533], ["Ni", "4c", 0.25, 0.25, 0.25], ["Pt", "4a", 0, 0, 0], ["O", "8h", 0, 0.0465, 0.222], ["O", "8i", 0.2163, 0.25, 0.0129]], "relaxed_in": "r²SCAN+U (U = 2.4 eV on Ni)", "starting_structure": "a calculated one from the Alexandria database"}, "values": {"anisotropy_constant_MJ_per_m3": null}, "ground_state": {"method": "r²SCAN+U", "program": "dft", "energy_above_hull_meV_per_atom": 24, "magnetic_order": "ferromagnetic"}, "notes_on_the_results": {"notes": ["None of the figures below is given as a value, since it is an oxide or a halide that comes out as a metal, which is often false and then spoils the anisotropy.", "Spin–orbit coupling is added to the collinear state by second variation. In r²SCAN the spin moments within atomic spheres are Ag −0.09, Ni 1.15, Pt −0.04, O1 −0.07, O2 0.05 μB. This calculation leaves out the U, so its moments and gap differ from the ground state's. The net spin moment gives μ₀M = 0.14 T.", "The easiest direction comes out as c. Spins along b cost 0.89 meV per magnetic atom more, and along a, the hardest, 0.93. The barrier between the first two is K = 1.71 MJ/m³, to within about 0.12 from the k-points and their smearing.", "Orbital moments within atomic spheres, in second variation, with the spins along c and then along b, and positive where parallel to the atom's spin: Ag 0.026 and 0.019; Ni 0.030 and 0.070; Pt 0.021 and 0.001; O1 −0.002 and 0.003 μB.", "The remaining notes are on the crystal's structure and ground state.", "The crystal comes out as a metal with its U, which suits insulators: a U favours moments, and an order of charges or orbitals that would open a gap can be missed."]}, "run_times": {"this_property": ["r²SCAN single point with force-theorem magnetic anisotropy, 2 runs (14 atoms, 7×7×7 k-mesh, spin-polarised): 34 s and 3.9 min (14×14×14 k-mesh for the non-self-consistent bands) on 16 vCPUs.", "pymatgen, Ewald sums of magnetic dipoles: 2 s on 4 vCPUs (Intel Xeon).", "Together these used 71 vCPU-minutes."]}}